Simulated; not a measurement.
{"formula": "Ca2PtAg", "space_group": "Fm-3m", "property": "plasma frequency and Fermi velocity", "method": {"name": "r²SCAN", "program": "The DFT code and BoltzTraP2 26.3.1", "known_error": "In our tests on 28 metals, its plasma frequencies missed the measured ones by 13% in the median and were mostly too high, most of all in the magnets Fe and FeSn, at 1.7 and 2.6 times the measured."}, "notes": ["BoltzTraP2 interpolated the bands from 84 irreducible k-points. The sums over the Fermi surface are at 300 K, without spin–orbit coupling. The plasma frequency is Drude's, unscreened. All electrons are taken to have one mean free path λ, which isn't calculated. Correlations that make electrons heavier are left out."], "caution": "The crystal's structure or ground state is in some doubt; see the notes after the results.", "structure": {"cell": {"a": 7.117}, "sites": [["Ca", "8c", 0.25, 0.25, 0.25], ["Pt", "4a", 0, 0, 0], ["Ag", "4b", 0.5, 0.5, 0.5]], "relaxed_in": "r²SCAN", "starting_structure": "a calculated one from the Alexandria database"}, "values": {"plasma_frequency_eV": 5.28, "rms_fermi_velocity_1e5_m_per_s": 6.45, "resistivity_times_mean_free_path_1e-16_ohm_m2": 13.0}, "ground_state": {"method": "r²SCAN", "program": "dft", "energy_above_hull_meV_per_atom": 39, "magnetic_order": "none"}, "notes_on_the_results": {"notes": ["On their own k-mesh, these sums have 0.58 states per eV and atom at the Fermi level.", "The remaining notes are on the crystal's structure and ground state.", "The crystal lies 39 meV per atom above another structure of this formula, one from Alexandria in space group P2_1/m."]}, "run_times": {"this_property": ["r²SCAN single point with band energies, 3 runs (4 atoms, 8×8×8 k-mesh): from 5 s (bands at 35 k-points) to 9 s (bands at 320 k-points) on 4 vCPUs (AMD EPYC), summing to 21 s.", "BoltzTraP2, band interpolation and Boltzmann transport, 2 runs (4 atoms, 3 bands): 10 s (35 irreducible k-points) and 11 s (84 irreducible k-points) on 4 vCPUs (AMD EPYC).", "Together these used 2.8 vCPU-minutes."]}}